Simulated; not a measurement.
{"formula": "CaEuTe2", "space_group": "R-3m", "property": "magnetic ordering temperature, exchange couplings and magnons", "method": {"name": "r²SCAN+U (U = 5.4 eV on Eu) linear response, with a classical Monte Carlo", "program": "The DFT code and UppASD 6.0.2"}, "notes": ["These values belong to the calculated collinear order, which may well not be the real one, and another order would have others.", "The spins are turned slightly, with all the electrons free to relax, and the energy is mapped on E = −Σ J e·e over pairs of unit vectors, so a positive J favours parallel spins.", "The model leaves out anisotropy, which can hold a collinear order against a small gain.", "The Curie–Weiss temperature is much rougher than an ordering temperature, and can have the wrong sign where couplings compete.", "A coupling's neighbours are the number of such pairs that an atom of its first site has, on average.", "The values leave out spin–orbit coupling.", "The remaining notes are on the crystal's structure and ground state.", "r²SCAN can make the volume of a compound of divalent Eu 5% too small."], "caution": "Some of these results are doubtful; see the notes after them.", "structure": {"cell": {"a": 4.55, "c": 22.297}, "sites": [["Ca", "3a", 0, 0, 0], ["Eu", "3b", 0, 0, 0.5], ["Te", "6c", 0, 0, 0.2526]], "relaxed_in": "r²SCAN+rVV10", "starting_structure": "a calculated one from the Alexandria database"}, "values": {"curie_temperature_K": null, "mean_field_temperature_K": null, "curie_weiss_temperature_K": 8.7, "model_keeps_the_order": false, "magnon_bandwidth_meV": null, "mean_spins_with_what_they_induce_μB": {"Eu": 7.0}, "chief_couplings": [{"pair": "Eu–Eu", "distance_Å": 4.55, "neighbours": 6, "J_meV": 0.41}]}, "ground_state": {"method": "r²SCAN+rVV10", "program": "dft", "energy_above_hull_meV_per_atom": 7, "magnetic_order": "ferromagnetic", "kind_of_order_is_decided_in_this_method": false}, "notes_on_the_results": {"notes": ["Europium's couplings are weak, so they can be sensitive to the PAW data, to the U, and to the orbitals on which that acts, which here are orthogonalised pseudo-atomic ones.", "In this calculation it is an insulator.", "All of one atom's couplings add up to: Eu +2.26 meV. The model fades them out between 7 and 14 Å, and each sum is of the faded ones, though the chief couplings are given whole.", "Cooled in UppASD, the model ends in another collinear order, 0.15 meV per spin below this order. That gain is 11.7% of the cooled state's energy. In that state the Eu–Eu pairs at 9.10 Å that are parallel in this order have a mean cosine of 0.00, and the Eu–Eu pairs at 10.18 Å that are parallel in this order have a mean cosine of −1.00.", "In a classical Monte Carlo (UppASD) the cooled state orders at 6.5 K, against 9.9 K in mean field. Since that state isn't the collinear order that was calculated, neither of its temperatures is given as a value.", "The response is on a k-mesh of 196 points, with a smearing of 0.05 eV.", "The remaining notes are on the crystal's structure and ground state.", "The magnetic order is undecided, since the lowest states are too close to rank with confidence.", "r²SCAN puts europium's filled 4f states too high, which often closes a gap, and then makes its magnetic order unreliable. In that functional the crystal's electrons nearly fill whole bands, so the real one may well be a semiconductor.", "r²SCAN+rVV10 can choose the wrong magnetic order in a metal."]}, "run_times": {"this_property": ["r²SCAN+U single point (4 atoms, 108 k-points, spin-polarised, light settings): 5 s on 4 vCPUs (AMD EPYC).", "r²SCAN+U single point with exchange couplings (4 atoms, 196 k-points, spin-polarised): 2.2 min on 4 vCPUs (Intel Xeon).", "UppASD, classical Heisenberg Monte Carlo temperature scan with the model's ground state (1 spin and 45 couplings per cell, supercells of some thousands of spins): 2.3 min on 2 vCPUs (AMD EPYC).", "Together these used 14 vCPU-minutes."]}}